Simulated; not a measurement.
{"formula": "BaLaCuTeSeS", "space_group": "Pnma", "property": "refractive index and optical absorption", "method": {"name": "r²SCAN+rVV10 by independent particles, moved to HSE06's gap, without excitons, local fields, phonons or spin–orbit coupling", "program": "dft", "known_error": "In our tests on 54 crystals with direct gaps over 1.2 eV, it missed the refractive index measured below the gap by 3% on average, while Abbe numbers were about a quarter too high, and absorption near the edge was often only half the measured."}, "notes": ["If p, d or f levels of Te form a band edge, spin–orbit coupling mixes them, which can brighten a weak or forbidden transition, though not one that parity forbids, and can shrink the spread between polarisations. r²SCAN+rVV10 misplaces the f levels of La, so the transitions from or to them are unreliable.", "The onsets share the error of HSE06's gap. In our tests on 80 compounds of Cu or Ag, HSE06 missed the measured gap by 0.35 eV on average, and was usually too narrow.", "The remaining notes are on the crystal's structure and ground state.", "r²SCAN+rVV10 puts Cu's and Ag's filled d levels too high, so such a compound's gap is typically 0.6 to 1.1 eV too narrow, and can close."], "caution": "Some of these results are doubtful; see the notes after them.", "values": {"refractive_index_at_long_wavelengths": 2.73, "electronic_permittivity": 7.45, "refractive_index_at_589_nm": 3.14, "refractive_index_at_589_nm_by_polarisation": {"along a": 3.14, "along b": 3.08, "along c": 3.2}, "birefringence_at_long_wavelengths": 0.011, "birefringence_at_589_nm": 0.118, "abbe_number": null, "onset_of_direct_absorption_at_1_per_μm_eV": 1.9, "onset_above_band_gap_eV": 0.33, "onset_of_direct_absorption_at_10_per_μm_eV": 2.74, "direct_absorption_at_589_nm_per_μm": 2.1, "efficiency_of_an_ideal_solar_cell_0.5_μm_thick_by_direct_absorption_percent": 19.7}, "structure": {"cell": {"a": 11.739, "b": 4.419, "c": 12.451}, "sites": [["Ba", "4c", 0.208, 0.25, 0.0163], ["La", "4c", 0.0135, 0.25, 0.6866], ["Cu", "4c", 0.2452, 0.25, 0.2874], ["Te", "4c", 0.4494, 0.25, 0.3663], ["Se", "4c", 0.1028, 0.25, 0.4359], ["S", "4c", 0.2715, 0.25, 0.706]], "relaxed_in": "r²SCAN+rVV10", "starting_structure": "a calculated one from the Open Quantum Materials Database"}, "ground_state": {"method": "r²SCAN+rVV10", "program": "dft", "energy_above_hull_meV_per_atom": 70, "magnetic_order": "none"}, "notes_on_the_results": {"notes": ["Every transition is moved up by 0.54 eV, which makes the least direct gap 1.56 eV, as in HSE06. That is also its band gap.", "The transition across r²SCAN+rVV10's least direct gap, at Γ, is forbidden or nearly so: its Kane energy 2|p|²/m is under 0.01 eV. The first transition at that point whose mean Kane energy is 1 eV or more lies 1.21 eV higher.", "Direct absorption that is under 1 per μm, but can still matter in a thick piece, begins at the least direct gap of 1.56 eV.", "Some polarisation reaches 1 per μm at 1.86 eV, and at 2.16 eV all of them do, a spread of 0.30 eV. By axis, it is first reached at 2.08 eV along a, 2.16 eV along b and 1.86 eV along c.", "Up to 9 eV, the mean ε₂, smoothed by 0.1 eV, has peaks of 8.0 at 3.5 eV and 8.8 at 6.9 eV.", "Light of 589 nm lies above the direct gap, so the index there is the real part of a complex one, which we haven't tested and which can change fast with the wavelength. The mean index rises by 0.2191 from 656 to 486 nm, for an Abbe number of 9.8, which doesn't count, since the crystal absorbs at or near those wavelengths.", "Sunlight (AM1.5G) offers 26.7 mA/cm² above the band gap of 1.56 eV, of which a film 500 nm thick on a mirror, with no reflection at its front, absorbs 17.1. With only the radiative loss of a perfect absorber with that gap, a film's efficiency would be 19.7%.", "Spin–orbit coupling, which is left out, narrows the least direct gap by 0.08 eV, and may move the onsets by as much.", "The remaining notes are on the crystal's structure and ground state.", "Started from a learned potential's guess instead, DFT relaxes the crystal into another form, with space group Pnma and 27.81 Å³ per atom, which is 42 meV per atom lower, and which the energy above the hull doesn't count."]}, "run_times": {"this_property": ["HSE06 single point with band energies (24 atoms, 20 k-points, bands at 4 k-points): 88 s on 32 vCPUs (Intel Xeon).", "r²SCAN+rVV10 single point with independent-particle optics (24 atoms, 32 k-points, 340 bands, k·p interpolation between the k-points): 6.3 min on 4 vCPUs (Intel Xeon).", "r²SCAN+rVV10 single point with independent-particle optics (24 atoms, 32 k-points, 1 k-point for the optics, 105 empty bands): 28 s on 16 vCPUs (AMD EPYC).", "Together these used 80 vCPU-minutes."]}}